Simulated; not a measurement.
{"material": "amorphous B₀.₇Al₀.₃O₁.₅ on GaN", "family": "amorphous insulators on GaN and silicon carbide", "design": {"channel": "GaN", "host": "B", "guest": "Al", "share": 0.3, "nitrogen": 0}, "what": "one periodic stack of amorphous B₀.₇Al₀.₃O₁.₅ and GaN(0001), with two interfaces", "formula": "Al16Ga120B38H18N120O90", "method": "Quenched from the melt with the learned potential PET-MAD, and partly relaxed in r²SCAN with the channel's inner planes held. The barriers use this stack's line-up, HSE06 edges for the channel, and dielectric-dependent PBE0 edges for the vibrating glass. The channel is two mirrored halves, whose backs are capped with hydrogen and face each other across a gap.", "check_against_measurements": {"summary": "Barriers for holes were compared with 18 photoemission values from three groups, mostly of simple oxides on GaN. A change of insulator within one group's values was 0.63 eV off, against 1.03 eV for predicting no change, but among the metal oxides alone it was hardly better than predicting no change. Barriers for electrons failed the same check (1.6 eV off, no better than no change), and oxynitrides, the interface's own dipole and the other properties are unchecked.", "properties": {"barrier for holes": {"bar": "missed, with an error in a change of 0.63 eV, where 0.5 was allowed and predicting no change gives 1.03", "least_change_taken_as_resolved": "0.65 eV"}}, "failed": {"barrier for electrons": "an error in a change of 1.63 eV, against a bar of 0.50 and 1.60 for predicting no change"}}, "known_limit": "Against 12 measured cases on GaN and SiC, ten of this method's conduction edges were within about 0.8 eV, as often high as low. MgO's was about 3 eV too low, and that of an oxide of Al and Ti 1.5 eV too high. So a change in the barrier for electrons between insulators was no better than predicting none.", "caveats": ["By our own rule, a cell is partly crystallised if its cations' strongest Bragg peak is over half a perfect crystal's. Glassy ones have 0.15 to 0.4 of it, and some lie between.", "The hybrid's gaps of these glasses can miss those of real films by about 2 eV either way. Silica's is 9.9 eV against a measured 8.9 (Afanas'ev and Stesmans, 2000), and MgO's barriers on GaN are 2.3 eV for holes and 0.1 for electrons, against a measured 1.2 and 2.8 (Supardan and colleagues, 2019)."], "quench_ps": 13.8, "partly_crystallised": false, "strongest_bragg_peak_of_the_cations": 0.149, "barriers_ev": {"electrons": 5.854, "holes": 0.232}, "r2scan_gap_at_one_k_point_ev": 0.108, "largest_force_left_ev_angstrom": 0.111, "structure_from_learned_potential": {"lattice_angstrom": [[9.567, 5.524, 0.0], [-9.567, 5.524, 0.0], [0.0, 0.0, 49.14]], "sites_fractional": [["Ga", 0.9975, 0.4948, 0.5702], ["Ga", 0.1652, 0.8282, 0.5656], ["Ga", 0.0014, 0.9987, 0.5706], ["Ga", 0.1848, 0.3387, 0.5694], ["Ga", 0.3366, 0.6784, 0.5701], ["Ga", 0.3349, 0.1631, 0.5719], ["Ga", 0.4959, 0.4985, 0.5747], ["Ga", 0.6676, 0.8312, 0.5702], ["Ga", 0.5067, 0.0041, 0.5695], ["Ga", 0.6721, 0.3337, 0.5704], ["Ga", 0.8325, 0.6659, 0.57], ["Ga", 0.8385, 0.1603, 0.5696], ["N", 0.1628, 0.6583, 0.5571], ["N", 0.3366, 0.9987, 0.557], ["N", 0.1703, 0.1649, 0.5578], ["N", 0.3411, 0.5151, 0.5573], ["N", 0.5028, 0.8378, 0.5566], ["N", 0.5025, 0.3331, 0.5603], ["N", 0.6632, 0.6607, 0.5583], ["N", 0.8363, 0.9951, 0.5568], ["N", 0.675, 0.1691, 0.5574], ["N", 0.836, 0.4994, 0.5575], ["N", 0.9981, 0.8313, 0.5568], ["N", 0.0086, 0.3328, 0.5594], ["Ga", 0.1665, 0.6645, 0.5172], ["Ga", 0.3348, 0.0011, 0.5175], ["Ga", 0.167, 0.1657, 0.518], ["Ga", 0.3357, 0.503, 0.5179], ["Ga", 0.5005, 0.8338, 0.5175], ["Ga", 0.5002, 0.3341, 0.5191], ["Ga", 0.6651, 0.6652, 0.5186], ["Ga", 0.8335, 0.9987, 0.5176], ["Ga", 0.6677, 0.1668, 0.5177], ["Ga", 0.8336, 0.5002, 0.5177], ["Ga", 0.9985, 0.8332, 0.5174], ["Ga", 0.0015, 0.3333, 0.5183], ["N", 0.0, 0.5, 0.5051], ["N", 0.1667, 0.8333, 0.5051], ["N", 0.0, 0.0, 0.5051], ["N", 0.1667, 0.3333, 0.5051], ["N", 0.3333, 0.6667, 0.5051], ["N", 0.3333, 0.1667, 0.5051], ["N", 0.5, 0.5, 0.5051], ["N", 0.6667, 0.8333, 0.5051], ["N", 0.5, 0.0, 0.5051], ["N", 0.6667, 0.3333, 0.5051], ["N", 0.8333, 0.6667, 0.5051], ["N", 0.8333, 0.1667, 0.5051], ["Ga", 0.0, 0.5, 0.4653], ["Ga", 0.1667, 0.8333, 0.4653], ["Ga", 0.0, 0.0, 0.4653], ["Ga", 0.1667, 0.3333, 0.4653], ["Ga", 0.3333, 0.6667, 0.4653], ["Ga", 0.3333, 0.1667, 0.4653], ["Ga", 0.5, 0.5, 0.4653], ["Ga", 0.6667, 0.8333, 0.4653], ["Ga", 0.5, 0.0, 0.4653], ["Ga", 0.6667, 0.3333, 0.4653], ["Ga", 0.8333, 0.6667, 0.4653], ["Ga", 0.8333, 0.1667, 0.4653], ["N", 0.1667, 0.6667, 0.4522], ["N", 0.3333, 1.0, 0.4522], ["N", 0.1667, 0.1667, 0.4522], ["N", 0.3333, 0.5, 0.4522], ["N", 0.5, 0.8333, 0.4522], ["N", 0.5, 0.3333, 0.4522], ["N", 0.6667, 0.6667, 0.4522], ["N", 0.8333, 1.0, 0.4522], ["N", 0.6667, 0.1667, 0.4522], ["N", 0.8333, 0.5, 0.4522], ["N", 0.0, 0.8333, 0.4522], ["N", 1.0, 0.3333, 0.4522], ["Ga", 0.1667, 0.6667, 0.4124], ["Ga", 0.3333, 1.0, 0.4124], ["Ga", 0.1667, 0.1667, 0.4124], ["Ga", 0.3333, 0.5, 0.4124], ["Ga", 0.5, 0.8333, 0.4124], ["Ga", 0.5, 0.3333, 0.4124], ["Ga", 0.6667, 0.6667, 0.4124], ["Ga", 0.8333, 1.0, 0.4124], ["Ga", 0.6667, 0.1667, 0.4124], ["Ga", 0.8333, 0.5, 0.4124], ["Ga", 0.0, 0.8333, 0.4124], ["Ga", 1.0, 0.3333, 0.4124], ["N", 0.0, 0.5, 0.3994], ["N", 0.1667, 0.8333, 0.3994], ["N", 0.0, 0.0, 0.3994], ["N", 0.1667, 0.3333, 0.3994], ["N", 0.3333, 0.6667, 0.3994], ["N", 0.3333, 0.1667, 0.3994], ["N", 0.5, 0.5, 0.3994], ["N", 0.6667, 0.8333, 0.3994], ["N", 0.5, 0.0, 0.3994], ["N", 0.6667, 0.3333, 0.3994], ["N", 0.8333, 0.6667, 0.3994], ["N", 0.8333, 0.1667, 0.3994], ["Ga", 0.0, 0.5, 0.3596], ["Ga", 0.1667, 0.8333, 0.3596], ["Ga", 0.0, 0.0, 0.3596], ["Ga", 0.1667, 0.3333, 0.3596], ["Ga", 0.3333, 0.6667, 0.3596], ["Ga", 0.3333, 0.1667, 0.3596], ["Ga", 0.5, 0.5, 0.3596], ["Ga", 0.6667, 0.8333, 0.3596], ["Ga", 0.5, 0.0, 0.3596], ["Ga", 0.6667, 0.3333, 0.3596], ["Ga", 0.8333, 0.6667, 0.3596], ["Ga", 0.8333, 0.1667, 0.3596], ["N", 0.1667, 0.6667, 0.3465], ["N", 0.3333, 1.0, 0.3465], ["N", 0.1667, 0.1667, 0.3465], ["N", 0.3333, 0.5, 0.3465], ["N", 0.5, 0.8333, 0.3465], ["N", 0.5, 0.3333, 0.3465], ["N", 0.6667, 0.6667, 0.3465], ["N", 0.8333, 1.0, 0.3465], ["N", 0.6667, 0.1667, 0.3465], ["N", 0.8333, 0.5, 0.3465], ["N", 0.0, 0.8333, 0.3465], ["N", 1.0, 0.3333, 0.3465], ["H", 0.3333, 1.0, 0.3258], ["H", 0.1667, 0.1667, 0.3258], ["H", 0.3333, 0.5, 0.3258], ["H", 0.5, 0.8333, 0.3258], ["H", 0.6667, 0.6667, 0.3258], ["H", 0.6667, 0.1667, 0.3258], ["H", 0.8333, 0.5, 0.3258], ["H", 0.0, 0.8333, 0.3258], ["H", 1.0, 0.3333, 0.3258], ["Ga", 0.9981, 0.4985, 0.0001], ["Ga", 0.1619, 0.8336, 0.9992], ["Ga", 0.9936, 0.0044, 1.0], ["Ga", 0.1636, 0.3341, 0.0067], ["Ga", 0.3252, 0.6687, 0.9999], ["Ga", 0.3364, 0.1735, 0.0008], ["Ga", 0.5001, 0.503, 0.0001], ["Ga", 0.6577, 0.8289, 0.001], ["Ga", 0.4993, 0.9996, 0.0012], ["Ga", 0.6603, 0.3301, 0.0004], ["Ga", 0.8299, 0.661, 0.0013], ["Ga", 0.8283, 0.1692, 0.9999], ["N", 0.1626, 0.671, 0.0139], ["N", 0.3299, 0.0009, 0.0116], ["N", 0.1648, 0.1663, 0.0133], ["N", 0.3309, 0.503, 0.0122], ["N", 0.4938, 0.8305, 0.0139], ["N", 0.5008, 0.3398, 0.0143], ["N", 0.6667, 0.6685, 0.0138], ["N", 0.8247, 0.9991, 0.0123], ["N", 0.6627, 0.1665, 0.0141], ["N", 0.8298, 0.4935, 0.0133], ["N", 0.9967, 0.8373, 0.0116], ["N", 0.9959, 0.3299, 0.0143], ["Ga", 0.1663, 0.6675, 0.053], ["Ga", 0.3328, 0.9995, 0.0524], ["Ga", 0.1666, 0.1652, 0.0536], ["Ga", 0.335, 0.5023, 0.0533], ["Ga", 0.4994, 0.8331, 0.0532], ["Ga", 0.5012, 0.3347, 0.0533], ["Ga", 0.6671, 0.6671, 0.0532], ["Ga", 0.8318, 0.9999, 0.0526], ["Ga", 0.6664, 0.167, 0.0532], ["Ga", 0.8327, 0.4984, 0.0529], ["Ga", 1.0, 0.8338, 0.0524], ["Ga", 0.9978, 0.3329, 0.0539], ["N", 0.0, 0.5, 0.0659], ["N", 0.1667, 0.8333, 0.0659], ["N", 0.0, 0.0, 0.0659], ["N", 0.1667, 0.3333, 0.0659], ["N", 0.3333, 0.6667, 0.0659], ["N", 0.3333, 0.1667, 0.0659], ["N", 0.5, 0.5, 0.0659], ["N", 0.6667, 0.8333, 0.0659], ["N", 0.5, 0.0, 0.0659], ["N", 0.6667, 0.3333, 0.0659], ["N", 0.8333, 0.6667, 0.0659], ["N", 0.8333, 0.1667, 0.0659], ["Ga", 0.0, 0.5, 0.1057], ["Ga", 0.1667, 0.8333, 0.1057], ["Ga", 0.0, 0.0, 0.1057], ["Ga", 0.1667, 0.3333, 0.1057], ["Ga", 0.3333, 0.6667, 0.1057], ["Ga", 0.3333, 0.1667, 0.1057], ["Ga", 0.5, 0.5, 0.1057], ["Ga", 0.6667, 0.8333, 0.1057], ["Ga", 0.5, 0.0, 0.1057], ["Ga", 0.6667, 0.3333, 0.1057], ["Ga", 0.8333, 0.6667, 0.1057], ["Ga", 0.8333, 0.1667, 0.1057], ["N", 0.1667, 0.6667, 0.1187], ["N", 0.3333, 1.0, 0.1187], ["N", 0.1667, 0.1667, 0.1187], ["N", 0.3333, 0.5, 0.1187], ["N", 0.5, 0.8333, 0.1187], ["N", 0.5, 0.3333, 0.1187], ["N", 0.6667, 0.6667, 0.1187], ["N", 0.8333, 1.0, 0.1187], ["N", 0.6667, 0.1667, 0.1187], ["N", 0.8333, 0.5, 0.1187], ["N", 0.0, 0.8333, 0.1187], ["N", 1.0, 0.3333, 0.1187], ["Ga", 0.1667, 0.6667, 0.1586], ["Ga", 0.3333, 1.0, 0.1586], ["Ga", 0.1667, 0.1667, 0.1586], ["Ga", 0.3333, 0.5, 0.1586], ["Ga", 0.5, 0.8333, 0.1586], ["Ga", 0.5, 0.3333, 0.1586], ["Ga", 0.6667, 0.6667, 0.1586], ["Ga", 0.8333, 1.0, 0.1586], ["Ga", 0.6667, 0.1667, 0.1586], ["Ga", 0.8333, 0.5, 0.1586], ["Ga", 0.0, 0.8333, 0.1586], ["Ga", 1.0, 0.3333, 0.1586], ["N", 0.0, 0.5, 0.1716], ["N", 0.1667, 0.8333, 0.1716], ["N", 0.0, 0.0, 0.1716], ["N", 0.1667, 0.3333, 0.1716], ["N", 0.3333, 0.6667, 0.1716], ["N", 0.3333, 0.1667, 0.1716], ["N", 0.5, 0.5, 0.1716], ["N", 0.6667, 0.8333, 0.1716], ["N", 0.5, 0.0, 0.1716], ["N", 0.6667, 0.3333, 0.1716], ["N", 0.8333, 0.6667, 0.1716], ["N", 0.8333, 0.1667, 0.1716], ["Ga", 0.0, 0.5, 0.2114], ["Ga", 0.1667, 0.8333, 0.2114], ["Ga", 0.0, 0.0, 0.2114], ["Ga", 0.1667, 0.3333, 0.2114], ["Ga", 0.3333, 0.6667, 0.2114], ["Ga", 0.3333, 0.1667, 0.2114], ["Ga", 0.5, 0.5, 0.2114], ["Ga", 0.6667, 0.8333, 0.2114], ["Ga", 0.5, 0.0, 0.2114], ["Ga", 0.6667, 0.3333, 0.2114], ["Ga", 0.8333, 0.6667, 0.2114], ["Ga", 0.8333, 0.1667, 0.2114], ["N", 0.1667, 0.6667, 0.2244], ["N", 0.3333, 1.0, 0.2244], ["N", 0.1667, 0.1667, 0.2244], ["N", 0.3333, 0.5, 0.2244], ["N", 0.5, 0.8333, 0.2244], ["N", 0.5, 0.3333, 0.2244], ["N", 0.6667, 0.6667, 0.2244], ["N", 0.8333, 1.0, 0.2244], ["N", 0.6667, 0.1667, 0.2244], ["N", 0.8333, 0.5, 0.2244], ["N", 0.0, 0.8333, 0.2244], ["N", 1.0, 0.3333, 0.2244], ["H", 0.3333, 1.0, 0.2452], ["H", 0.1667, 0.1667, 0.2452], ["H", 0.3333, 0.5, 0.2452], ["H", 0.5, 0.8333, 0.2452], ["H", 0.6667, 0.6667, 0.2452], ["H", 0.6667, 0.1667, 0.2452], ["H", 0.8333, 0.5, 0.2452], ["H", 0.0, 0.8333, 0.2452], ["H", 1.0, 0.3333, 0.2452], ["O", 0.0699, 0.1688, 0.8186], ["Al", 0.1689, 0.3194, 0.7075], ["B", 0.1806, 0.7835, 0.8443], ["B", 0.717, 0.5915, 0.6235], ["O", 0.1364, 0.8011, 0.9598], ["O", 0.3394, 0.0578, 0.6903], ["O", 0.3624, 0.228, 0.9656], ["B", 0.6157, 0.4174, 0.7005], ["B", 0.2318, 0.7626, 0.6212], ["O", 0.3427, 0.7481, 0.6073], ["O", 0.6213, 0.0271, 0.8648], ["O", 0.6439, 0.8299, 0.6059], ["O", 0.6369, 0.2665, 0.7547], ["O", 0.8164, 0.2479, 0.6394], ["B", 0.406, 0.8658, 0.8213], ["B", 0.5065, 0.2306, 0.9049], ["Al", 0.5224, 0.8592, 0.6206], ["O", 0.7328, 0.0792, 0.9216], ["O", 0.602, 0.2711, 0.9634], ["Al", 0.902, 0.1921, 0.9324], ["B", 0.1235, 0.6289, 0.8873], ["O", 0.8025, 0.4435, 0.7952], ["B", 0.4517, 0.1764, 0.6816], ["O", 0.3219, 0.373, 0.5977], ["O", 0.1165, 0.9766, 0.653], ["O", 0.5452, 0.9553, 0.8196], ["O", 0.9503, 0.7726, 0.929], ["O", 0.4757, 0.2392, 0.8794], ["B", 0.3331, 0.3018, 0.7554], ["B", 0.4162, 0.6108, 0.7539], ["O", 0.5348, 0.2906, 0.8035], ["B", 0.8574, 0.1569, 0.6309], ["B", 0.8105, 0.3358, 0.6197], ["Al", 0.8809, 0.7029, 0.7548], ["O", 0.975, 0.3521, 0.9167], ["B", 0.0733, 0.8537, 0.9422], ["Al", 0.0532, 0.083, 0.6388], ["O", 0.872, 0.0558, 0.7767], ["O", 0.7083, 0.5616, 0.76], ["O", 0.1514, 0.2544, 0.6301], ["O", 0.3255, 0.7059, 0.9626], ["O", 0.7512, 0.1662, 0.7317], ["O", 0.3736, 0.4381, 0.8625], ["O", 0.8591, 0.8543, 0.7509], ["Al", 0.9218, 0.1604, 0.8079], ["O", 0.6193, 0.5213, 0.7148], ["O", 0.0812, 0.7477, 0.8253], ["B", 0.482, 0.2728, 0.9516], ["O", 0.2643, 0.48, 0.6926], ["O", 0.0351, 0.9889, 0.6073], ["O", 0.984, 0.7368, 0.7827], ["B", 0.0056, 0.5483, 0.6345], ["B", 0.8656, 0.9534, 0.7644], ["B", 0.5831, 0.531, 0.7428], ["Al", 0.1656, 0.9503, 0.6197], ["O", 0.8271, 0.6462, 0.6071], ["O", 0.4813, 0.8493, 0.9135], ["B", 0.8259, 0.6897, 0.9424], ["O", 0.0684, 0.279, 0.8815], ["O", 0.0742, 0.1799, 0.683], ["Al", 0.3445, 0.2677, 0.8663], ["O", 0.3517, 0.759, 0.8024], ["B", 0.4534, 0.3219, 0.8176], ["O", 0.9834, 0.0577, 0.9643], ["Al", 0.1927, 0.1321, 0.8067], ["O", 0.5168, 0.8601, 0.6555], ["O", 0.4902, 0.3083, 0.9252], ["O", 0.555, 0.1414, 0.9141], ["O", 0.3814, 0.4141, 0.6445], ["O", 0.3764, 0.583, 0.7805], ["O", 0.8208, 0.2079, 0.9637], ["B", 0.2849, 0.344, 0.6247], ["O", 0.4414, 0.7179, 0.6942], ["O", 0.8741, 0.1343, 0.6052], ["O", 0.1263, 0.763, 0.6895], ["O", 0.2916, 0.8987, 0.64], ["O", 0.0497, 0.5015, 0.966], ["O", 0.3351, 0.215, 0.8316], ["Al", 0.2139, 0.9169, 0.6738], ["O", 0.143, 0.7317, 0.87], ["O", 0.1976, 0.1617, 0.8867], ["O", 0.5112, 0.1841, 0.6566], ["O", 0.0782, 0.4959, 0.8776], ["Al", 0.6505, 0.1486, 0.9458], ["O", 0.4988, 0.2909, 0.698], ["O", 0.03, 0.1353, 0.9209], ["O", 0.8367, 0.0937, 0.6965], ["B", 0.7913, 0.5076, 0.6645], ["O", 0.8692, 0.4102, 0.74], ["B", 0.4921, 0.7428, 0.6687], ["O", 0.2522, 0.2947, 0.7337], ["Al", 0.1548, 0.6479, 0.9478], ["O", 0.7205, 0.56, 0.6503], ["B", 0.4094, 0.498, 0.8377], ["B", 0.9378, 0.1227, 0.6784], ["Al", 0.4459, 0.0768, 0.6293], ["Al", 0.4855, 0.8318, 0.9473], ["O", 0.3212, 0.8756, 0.8402], ["B", 0.6509, 0.0304, 0.8381], ["B", 0.8752, 0.3867, 0.7967], ["O", 0.4802, 0.3921, 0.7554], ["B", 0.0484, 0.676, 0.7097], ["B", 0.0685, 0.8176, 0.8027], ["O", 0.9927, 0.3131, 0.7178], ["O", 0.1481, 0.6601, 0.914], ["O", 0.8249, 0.6233, 0.9655], ["O", 0.147, 0.8001, 0.603], ["O", 0.4778, 0.4566, 0.8195], ["O", 0.3224, 0.6034, 0.7346], ["O", 0.9156, 0.5229, 0.6549], ["B", 0.6083, 0.6611, 0.9528], ["O", 0.9475, 0.4539, 0.6115], ["O", 0.2764, 0.2243, 0.7775], ["B", 0.7479, 0.2799, 0.7431], ["O", 0.5229, 0.5351, 0.9635], ["B", 0.1038, 0.1938, 0.8941], ["O", 0.5429, 0.6335, 0.7456], ["O", 0.5785, 0.5528, 0.6156], ["O", 0.3261, 0.1047, 0.6087], ["O", 0.1414, 0.6407, 0.6357], ["O", 0.8957, 0.083, 0.6504], ["O", 0.7391, 0.4374, 0.6875], ["B", 0.3428, 0.5981, 0.7069], ["B", 0.3716, 0.6469, 0.8038], ["O", 0.946, 0.3256, 0.7962], ["O", 0.0625, 0.5551, 0.7118], ["B", 0.0529, 0.0599, 0.9414], ["B", 0.9776, 0.4359, 0.724], ["O", 0.6058, 0.782, 0.963], ["O", 0.964, 0.6969, 0.7256], ["O", 0.7828, 0.0997, 0.8293], ["O", 0.6946, 0.3162, 0.6078], ["B", 0.4955, 0.541, 0.6397], ["Al", 0.6339, 0.3913, 0.7764], ["B", 0.0389, 0.378, 0.8922], ["O", 0.5321, 0.9929, 0.9643], ["B", 0.8587, 0.1876, 0.7165], ["O", 0.383, 0.6018, 0.8294], ["O", 0.1304, 0.9955, 0.9399], ["O", 0.7082, 0.6893, 0.9333], ["Al", 0.5885, 0.007, 0.8979], ["O", 0.1336, 0.9576, 0.8026], ["O", 0.5326, 0.0175, 0.6078], ["O", 0.5268, 0.654, 0.6543]]}, "structure_after_r2scan": {"lattice_angstrom": [[9.567, 5.524, 0.0], [-9.567, 5.524, 0.0], [0.0, 0.0, 49.14]], "sites_fractional": [["Ga", 0.9972, 0.4948, 0.5706], ["Ga", 0.1647, 0.8285, 0.5664], ["Ga", 0.0011, 0.0002, 0.5727], ["Ga", 0.1842, 0.3393, 0.5701], ["Ga", 0.3358, 0.6775, 0.5704], ["Ga", 0.3343, 0.1616, 0.5726], ["Ga", 0.4952, 0.4981, 0.5752], ["Ga", 0.667, 0.8309, 0.5703], ["Ga", 0.5065, 0.003, 0.5703], ["Ga", 0.6719, 0.3337, 0.5708], ["Ga", 0.833, 0.6664, 0.5703], ["Ga", 0.8383, 0.1607, 0.5693], ["N", 0.1624, 0.6588, 0.5572], ["N", 0.3367, 0.9982, 0.5573], ["N", 0.1703, 0.1652, 0.5585], ["N", 0.3413, 0.5149, 0.5572], ["N", 0.502, 0.8375, 0.5567], ["N", 0.5015, 0.3325, 0.5606], ["N", 0.6632, 0.6604, 0.5584], ["N", 0.8367, 0.9946, 0.5569], ["N", 0.6736, 0.1684, 0.5575], ["N", 0.836, 0.4995, 0.5576], ["N", 0.9986, 0.8335, 0.5573], ["N", 0.0088, 0.3337, 0.5591], ["Ga", 0.1664, 0.6645, 0.5175], ["Ga", 0.3349, 0.001, 0.5178], ["Ga", 0.1667, 0.1655, 0.5186], ["Ga", 0.3357, 0.503, 0.5181], ["Ga", 0.5003, 0.8339, 0.5178], ["Ga", 0.4999, 0.334, 0.5194], ["Ga", 0.6651, 0.6652, 0.5188], ["Ga", 0.8339, 0.9983, 0.5179], ["Ga", 0.6673, 0.1666, 0.5179], ["Ga", 0.8337, 0.5002, 0.518], ["Ga", 0.9984, 0.8338, 0.5179], ["Ga", 0.0019, 0.3337, 0.5185], ["N", 0.0, 0.5, 0.5051], ["N", 0.1667, 0.8333, 0.5051], ["N", 0.0, 0.0, 0.5051], ["N", 0.1667, 0.3333, 0.5051], ["N", 0.3333, 0.6667, 0.5051], ["N", 0.3333, 0.1667, 0.5051], ["N", 0.5, 0.5, 0.5051], ["N", 0.6667, 0.8333, 0.5051], ["N", 0.5, 0.0, 0.5051], ["N", 0.6667, 0.3333, 0.5051], ["N", 0.8333, 0.6667, 0.5051], ["N", 0.8333, 0.1667, 0.5051], ["Ga", 0.0, 0.5, 0.4653], ["Ga", 0.1667, 0.8333, 0.4653], ["Ga", 0.0, 0.0, 0.4653], ["Ga", 0.1667, 0.3333, 0.4653], ["Ga", 0.3333, 0.6667, 0.4653], ["Ga", 0.3333, 0.1667, 0.4653], ["Ga", 0.5, 0.5, 0.4653], ["Ga", 0.6667, 0.8333, 0.4653], ["Ga", 0.5, 0.0, 0.4653], ["Ga", 0.6667, 0.3333, 0.4653], ["Ga", 0.8333, 0.6667, 0.4653], ["Ga", 0.8333, 0.1667, 0.4653], ["N", 0.1667, 0.6667, 0.4522], ["N", 0.3333, 1.0, 0.4522], ["N", 0.1667, 0.1667, 0.4522], ["N", 0.3333, 0.5, 0.4522], ["N", 0.5, 0.8333, 0.4522], ["N", 0.5, 0.3333, 0.4522], ["N", 0.6667, 0.6667, 0.4522], ["N", 0.8333, 1.0, 0.4522], ["N", 0.6667, 0.1667, 0.4522], ["N", 0.8333, 0.5, 0.4522], ["N", 0.0, 0.8333, 0.4522], ["N", 1.0, 0.3333, 0.4522], ["Ga", 0.1667, 0.6667, 0.4124], ["Ga", 0.3333, 1.0, 0.4124], ["Ga", 0.1667, 0.1667, 0.4124], ["Ga", 0.3333, 0.5, 0.4124], ["Ga", 0.5, 0.8333, 0.4124], ["Ga", 0.5, 0.3333, 0.4124], ["Ga", 0.6667, 0.6667, 0.4124], ["Ga", 0.8333, 1.0, 0.4124], ["Ga", 0.6667, 0.1667, 0.4124], ["Ga", 0.8333, 0.5, 0.4124], ["Ga", 0.0, 0.8333, 0.4124], ["Ga", 1.0, 0.3333, 0.4124], ["N", 0.0, 0.5, 0.3994], ["N", 0.1667, 0.8333, 0.3994], ["N", 0.0, 0.0, 0.3994], ["N", 0.1667, 0.3333, 0.3994], ["N", 0.3333, 0.6667, 0.3994], ["N", 0.3333, 0.1667, 0.3994], ["N", 0.5, 0.5, 0.3994], ["N", 0.6667, 0.8333, 0.3994], ["N", 0.5, 0.0, 0.3994], ["N", 0.6667, 0.3333, 0.3994], ["N", 0.8333, 0.6667, 0.3994], ["N", 0.8333, 0.1667, 0.3994], ["Ga", 0.0, 0.5, 0.3596], ["Ga", 0.1667, 0.8333, 0.3596], ["Ga", 0.0, 0.0, 0.3596], ["Ga", 0.1667, 0.3333, 0.3596], ["Ga", 0.3333, 0.6667, 0.3596], ["Ga", 0.3333, 0.1667, 0.3596], ["Ga", 0.5, 0.5, 0.3596], ["Ga", 0.6667, 0.8333, 0.3596], ["Ga", 0.5, 0.0, 0.3596], ["Ga", 0.6667, 0.3333, 0.3596], ["Ga", 0.8333, 0.6667, 0.3596], ["Ga", 0.8333, 0.1667, 0.3596], ["N", 0.1667, 0.6667, 0.3465], ["N", 0.3333, 1.0, 0.3465], ["N", 0.1667, 0.1667, 0.3465], ["N", 0.3333, 0.5, 0.3465], ["N", 0.5, 0.8333, 0.3465], ["N", 0.5, 0.3333, 0.3465], ["N", 0.6667, 0.6667, 0.3465], ["N", 0.8333, 1.0, 0.3465], ["N", 0.6667, 0.1667, 0.3465], ["N", 0.8333, 0.5, 0.3465], ["N", 0.0, 0.8333, 0.3465], ["N", 1.0, 0.3333, 0.3465], ["H", 0.3333, 1.0, 0.3258], ["H", 0.1667, 0.1667, 0.3258], ["H", 0.3333, 0.5, 0.3258], ["H", 0.5, 0.8333, 0.3258], ["H", 0.6667, 0.6667, 0.3258], ["H", 0.6667, 0.1667, 0.3258], ["H", 0.8333, 0.5, 0.3258], ["H", 0.0, 0.8333, 0.3258], ["H", 1.0, 0.3333, 0.3258], ["Ga", 0.9991, 0.4987, 0.9997], ["Ga", 0.1623, 0.8331, 0.9987], ["Ga", 0.9938, 0.0029, 0.0004], ["Ga", 0.1633, 0.334, 0.0054], ["Ga", 0.3255, 0.6687, 0.9995], ["Ga", 0.3365, 0.1735, 0.0006], ["Ga", 0.5009, 0.5024, 0.9997], ["Ga", 0.6586, 0.8284, 0.0008], ["Ga", 0.5006, 0.9992, 0.0006], ["Ga", 0.6599, 0.329, 0.9996], ["Ga", 0.8308, 0.6613, 0.0012], ["Ga", 0.8287, 0.1689, 0.9991], ["N", 0.1636, 0.6715, 0.0138], ["N", 0.3311, 0.0009, 0.0113], ["N", 0.1654, 0.1669, 0.0133], ["N", 0.3315, 0.5028, 0.0119], ["N", 0.4946, 0.8302, 0.0138], ["N", 0.5019, 0.3396, 0.0142], ["N", 0.6673, 0.668, 0.0138], ["N", 0.8247, 0.9991, 0.0125], ["N", 0.6634, 0.1666, 0.0138], ["N", 0.8299, 0.4928, 0.0129], ["N", 0.9981, 0.8366, 0.012], ["N", 0.996, 0.3297, 0.014], ["Ga", 0.1665, 0.6677, 0.0528], ["Ga", 0.3329, 0.9994, 0.0521], ["Ga", 0.1668, 0.1657, 0.0534], ["Ga", 0.3348, 0.5021, 0.0529], ["Ga", 0.4994, 0.8331, 0.053], ["Ga", 0.5015, 0.3348, 0.0531], ["Ga", 0.6671, 0.6671, 0.0531], ["Ga", 0.8314, 0.0, 0.0525], ["Ga", 0.6664, 0.1671, 0.0529], ["Ga", 0.8325, 0.4981, 0.0526], ["Ga", 0.0002, 0.8337, 0.0524], ["Ga", 0.998, 0.3328, 0.0535], ["N", 0.0, 0.5, 0.0659], ["N", 0.1667, 0.8333, 0.0659], ["N", 0.0, 0.0, 0.0659], ["N", 0.1667, 0.3333, 0.0659], ["N", 0.3333, 0.6667, 0.0659], ["N", 0.3333, 0.1667, 0.0659], ["N", 0.5, 0.5, 0.0659], ["N", 0.6667, 0.8333, 0.0659], ["N", 0.5, 0.0, 0.0659], ["N", 0.6667, 0.3333, 0.0659], ["N", 0.8333, 0.6667, 0.0659], ["N", 0.8333, 0.1667, 0.0659], ["Ga", 0.0, 0.5, 0.1057], ["Ga", 0.1667, 0.8333, 0.1057], ["Ga", 0.0, 0.0, 0.1057], ["Ga", 0.1667, 0.3333, 0.1057], ["Ga", 0.3333, 0.6667, 0.1057], ["Ga", 0.3333, 0.1667, 0.1057], ["Ga", 0.5, 0.5, 0.1057], ["Ga", 0.6667, 0.8333, 0.1057], ["Ga", 0.5, 0.0, 0.1057], ["Ga", 0.6667, 0.3333, 0.1057], ["Ga", 0.8333, 0.6667, 0.1057], ["Ga", 0.8333, 0.1667, 0.1057], ["N", 0.1667, 0.6667, 0.1187], ["N", 0.3333, 1.0, 0.1187], ["N", 0.1667, 0.1667, 0.1187], ["N", 0.3333, 0.5, 0.1187], ["N", 0.5, 0.8333, 0.1187], ["N", 0.5, 0.3333, 0.1187], ["N", 0.6667, 0.6667, 0.1187], ["N", 0.8333, 1.0, 0.1187], ["N", 0.6667, 0.1667, 0.1187], ["N", 0.8333, 0.5, 0.1187], ["N", 0.0, 0.8333, 0.1187], ["N", 1.0, 0.3333, 0.1187], ["Ga", 0.1667, 0.6667, 0.1586], ["Ga", 0.3333, 1.0, 0.1586], ["Ga", 0.1667, 0.1667, 0.1586], ["Ga", 0.3333, 0.5, 0.1586], ["Ga", 0.5, 0.8333, 0.1586], ["Ga", 0.5, 0.3333, 0.1586], ["Ga", 0.6667, 0.6667, 0.1586], ["Ga", 0.8333, 1.0, 0.1586], ["Ga", 0.6667, 0.1667, 0.1586], ["Ga", 0.8333, 0.5, 0.1586], ["Ga", 0.0, 0.8333, 0.1586], ["Ga", 1.0, 0.3333, 0.1586], ["N", 0.0, 0.5, 0.1716], ["N", 0.1667, 0.8333, 0.1716], ["N", 0.0, 0.0, 0.1716], ["N", 0.1667, 0.3333, 0.1716], ["N", 0.3333, 0.6667, 0.1716], ["N", 0.3333, 0.1667, 0.1716], ["N", 0.5, 0.5, 0.1716], ["N", 0.6667, 0.8333, 0.1716], ["N", 0.5, 0.0, 0.1716], ["N", 0.6667, 0.3333, 0.1716], ["N", 0.8333, 0.6667, 0.1716], ["N", 0.8333, 0.1667, 0.1716], ["Ga", 0.0, 0.5, 0.2114], ["Ga", 0.1667, 0.8333, 0.2114], ["Ga", 0.0, 0.0, 0.2114], ["Ga", 0.1667, 0.3333, 0.2114], ["Ga", 0.3333, 0.6667, 0.2114], ["Ga", 0.3333, 0.1667, 0.2114], ["Ga", 0.5, 0.5, 0.2114], ["Ga", 0.6667, 0.8333, 0.2114], ["Ga", 0.5, 0.0, 0.2114], ["Ga", 0.6667, 0.3333, 0.2114], ["Ga", 0.8333, 0.6667, 0.2114], ["Ga", 0.8333, 0.1667, 0.2114], ["N", 0.1667, 0.6667, 0.2244], ["N", 0.3333, 1.0, 0.2244], ["N", 0.1667, 0.1667, 0.2244], ["N", 0.3333, 0.5, 0.2244], ["N", 0.5, 0.8333, 0.2244], ["N", 0.5, 0.3333, 0.2244], ["N", 0.6667, 0.6667, 0.2244], ["N", 0.8333, 1.0, 0.2244], ["N", 0.6667, 0.1667, 0.2244], ["N", 0.8333, 0.5, 0.2244], ["N", 0.0, 0.8333, 0.2244], ["N", 1.0, 0.3333, 0.2244], ["H", 0.3333, 1.0, 0.2452], ["H", 0.1667, 0.1667, 0.2452], ["H", 0.3333, 0.5, 0.2452], ["H", 0.5, 0.8333, 0.2452], ["H", 0.6667, 0.6667, 0.2452], ["H", 0.6667, 0.1667, 0.2452], ["H", 0.8333, 0.5, 0.2452], ["H", 0.0, 0.8333, 0.2452], ["H", 1.0, 0.3333, 0.2452], ["O", 0.0669, 0.1656, 0.8172], ["Al", 0.1541, 0.2978, 0.7074], ["B", 0.1986, 0.775, 0.8413], ["B", 0.7189, 0.5918, 0.6234], ["O", 0.1396, 0.8022, 0.9596], ["O", 0.349, 0.0358, 0.6913], ["O", 0.362, 0.2302, 0.9656], ["B", 0.6117, 0.4026, 0.702], ["B", 0.2295, 0.7606, 0.6217], ["O", 0.339, 0.7433, 0.6075], ["O", 0.6061, 0.0208, 0.8634], ["O", 0.639, 0.8248, 0.6059], ["O", 0.6306, 0.2443, 0.7575], ["O", 0.8164, 0.2445, 0.6388], ["B", 0.4264, 0.8524, 0.8173], ["B", 0.4879, 0.213, 0.9045], ["Al", 0.5177, 0.8512, 0.6215], ["O", 0.7378, 0.0956, 0.9193], ["O", 0.6004, 0.2703, 0.9627], ["Al", 0.905, 0.2038, 0.9314], ["B", 0.145, 0.638, 0.8864], ["O", 0.7857, 0.4264, 0.7977], ["B", 0.458, 0.1593, 0.6834], ["O", 0.3182, 0.3801, 0.5987], ["O", 0.1237, 0.9753, 0.6546], ["O", 0.5654, 0.9462, 0.8172], ["O", 0.9561, 0.7723, 0.928], ["O", 0.4458, 0.2092, 0.8796], ["B", 0.3156, 0.2648, 0.7542], ["B", 0.3791, 0.5665, 0.7529], ["O", 0.519, 0.2622, 0.8048], ["B", 0.8552, 0.1524, 0.63], ["B", 0.8115, 0.3344, 0.6197], ["Al", 0.8606, 0.6777, 0.7567], ["O", 0.9925, 0.3679, 0.9175], ["B", 0.0773, 0.8551, 0.9417], ["Al", 0.0595, 0.085, 0.6435], ["O", 0.8544, 0.0405, 0.7786], ["O", 0.6866, 0.5369, 0.7619], ["O", 0.1536, 0.2516, 0.6315], ["O", 0.3291, 0.707, 0.9624], ["O", 0.7411, 0.15, 0.7318], ["O", 0.3428, 0.4004, 0.8607], ["O", 0.8377, 0.8294, 0.756], ["Al", 0.9178, 0.1592, 0.808], ["O", 0.6055, 0.5014, 0.7162], ["O", 0.0909, 0.7294, 0.8238], ["B", 0.4798, 0.2717, 0.9509], ["O", 0.2446, 0.4489, 0.6886], ["O", 0.0377, 0.9919, 0.6093], ["O", 0.973, 0.7027, 0.7827], ["B", 0.0024, 0.5451, 0.6344], ["B", 0.8463, 0.9327, 0.7683], ["B", 0.561, 0.5019, 0.7443], ["Al", 0.1656, 0.9499, 0.621], ["O", 0.8301, 0.6485, 0.6073], ["O", 0.4941, 0.8491, 0.9134], ["B", 0.833, 0.693, 0.9418], ["O", 0.0589, 0.2718, 0.8817], ["O", 0.0554, 0.1522, 0.6821], ["Al", 0.3148, 0.2315, 0.8645], ["O", 0.3793, 0.7458, 0.7985], ["B", 0.4276, 0.2861, 0.8168], ["O", 0.9798, 0.0497, 0.9651], ["Al", 0.1687, 0.1024, 0.8051], ["O", 0.5069, 0.8474, 0.6563], ["O", 0.4833, 0.3013, 0.9243], ["O", 0.5394, 0.1277, 0.9145], ["O", 0.3912, 0.3981, 0.6445], ["O", 0.3227, 0.533, 0.7784], ["O", 0.8205, 0.2089, 0.9631], ["B", 0.2863, 0.3394, 0.6258], ["O", 0.419, 0.6889, 0.693], ["O", 0.8762, 0.1359, 0.6041], ["O", 0.1025, 0.7521, 0.69], ["O", 0.2901, 0.8925, 0.6404], ["O", 0.0578, 0.5036, 0.9662], ["O", 0.3106, 0.1756, 0.8304], ["Al", 0.2108, 0.9047, 0.6754], ["O", 0.1735, 0.7399, 0.8684], ["O", 0.1685, 0.1322, 0.8855], ["O", 0.5129, 0.1779, 0.6574], ["O", 0.1032, 0.5034, 0.8777], ["Al", 0.6483, 0.1479, 0.9446], ["O", 0.5066, 0.2676, 0.7013], ["O", 0.0267, 0.1364, 0.9221], ["O", 0.819, 0.0815, 0.6949], ["B", 0.7863, 0.5056, 0.6645], ["O", 0.86, 0.393, 0.741], ["B", 0.4777, 0.7253, 0.6683], ["O", 0.2404, 0.2663, 0.7319], ["Al", 0.1587, 0.6482, 0.9468], ["O", 0.7193, 0.5632, 0.6505], ["B", 0.3726, 0.4577, 0.8355], ["B", 0.9191, 0.1055, 0.6773], ["Al", 0.4442, 0.0707, 0.6304], ["Al", 0.4896, 0.8304, 0.9469], ["O", 0.336, 0.8627, 0.8346], ["B", 0.6544, 0.0297, 0.8376], ["B", 0.8655, 0.3775, 0.7972], ["O", 0.4619, 0.359, 0.7557], ["B", 0.0267, 0.6609, 0.7103], ["B", 0.0516, 0.7885, 0.8028], ["O", 0.9803, 0.2982, 0.7165], ["O", 0.1589, 0.6707, 0.9134], ["O", 0.8343, 0.6307, 0.9654], ["O", 0.1457, 0.7999, 0.6035], ["O", 0.4401, 0.4167, 0.817], ["O", 0.2914, 0.556, 0.7317], ["O", 0.9055, 0.5141, 0.6536], ["B", 0.6138, 0.6601, 0.9525], ["O", 0.9492, 0.4511, 0.6111], ["O", 0.2539, 0.1767, 0.7749], ["B", 0.7397, 0.2616, 0.7446], ["O", 0.5301, 0.5333, 0.9632], ["B", 0.0899, 0.1818, 0.8937], ["O", 0.5111, 0.5972, 0.7472], ["O", 0.5802, 0.5481, 0.6147], ["O", 0.3279, 0.1019, 0.6092], ["O", 0.1374, 0.639, 0.6362], ["O", 0.8866, 0.0736, 0.6491], ["O", 0.7349, 0.435, 0.6874], ["B", 0.3201, 0.5639, 0.7042], ["B", 0.3509, 0.612, 0.8015], ["O", 0.9411, 0.3216, 0.7949], ["O", 0.0447, 0.5412, 0.7111], ["B", 0.0491, 0.0578, 0.9418], ["B", 0.9655, 0.4212, 0.7238], ["O", 0.6081, 0.7791, 0.9631], ["O", 0.9391, 0.6766, 0.7262], ["O", 0.79, 0.1139, 0.8318], ["O", 0.6962, 0.3173, 0.6078], ["B", 0.4961, 0.5299, 0.6393], ["Al", 0.617, 0.366, 0.7781], ["B", 0.0514, 0.3847, 0.8925], ["O", 0.5379, 0.9918, 0.9642], ["B", 0.8456, 0.1738, 0.7157], ["O", 0.3463, 0.5616, 0.8273], ["O", 0.1301, 0.9964, 0.94], ["O", 0.714, 0.6909, 0.9332], ["Al", 0.5871, 0.0063, 0.8967], ["O", 0.086, 0.9237, 0.8043], ["O", 0.5303, 0.0116, 0.6085], ["O", 0.5165, 0.6434, 0.6523]]}, "definitions": "The barrier for holes is the channel's valence edge less the insulator's, and that for electrons is the insulator's conduction edge less the channel's. By our own rule, the glass's valence edge passes over one filled level for every 20 anions, which in oxides usually puts it 0.2 to 0.7 eV under the highest, and with nitrogen can put it further. Its conduction edge passes over up to as many empty levels that are spread over fewer than ten atoms.", "run_times": ["r²SCAN and HSE06 on the channel's crystal (4 atoms): 11 s on 16 vCPUs (Intel Xeon).", "melt, quench and vibrations of the glass with PET-MAD, 6 runs (125 atoms): 2,327 to 3,425 s each on 4 vCPUs (AMD EPYC).", "r²SCAN relaxation of the glass in the DFT code, 6 runs (125 atoms): 206 to 721 s each on 16 vCPUs (AMD EPYC, Intel Xeon).", "levels of the glass in the DFT code, once with HSE06 and twice with dielectric-dependent PBE0, 6 runs (125 atoms): 221 to 334 s each on 16 vCPUs (AMD EPYC).", "melt and quench of the insulator on the channel with PET-MAD, 10 runs (312 atoms): 1,132 to 2,478 s each on 16 vCPUs (AMD EPYC, Intel Xeon).", "r²SCAN relaxation of the stack in the DFT code, 10 runs (402 atoms): 334 to 1,125 s each on 16 vCPUs (AMD EPYC, Intel Xeon)."]}